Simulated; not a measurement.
{"formula": "MnCu4Zn7", "space_group": "P-1", "property": "magnetic ground state among collinear orders", "method": {"name": "r²SCAN", "program": "dft", "known_error": "On metals of V to Ni other than oxides and halides in our tests, it told rightly whether a magnet has a net moment or is an antiferromagnet in 82 of 96, made strong magnets' net moments 14% too large on average, and gave moments to 13 of 22 that have no magnetic order. Its competing phases and elements may have used any of our builds. Put on one zero, their energies agreed within 0.13 meV per atom in nine of ten, but about one magnetic run in fifty ended in another state."}, "notes": ["The moments are spins alone, and a site's is that within a sphere whose radius is about 0.4 of its atom's shortest bond.", "Plain r²SCAN's moments in the antiferromagnetic metals that we tested were about right where the measured ones are large, but 1 to 2 μB too high where those are about 2 μB or less. Plain r²SCAN also gives moments, small or large, to many metals that have no magnetic order."], "caution": "Some of these results are doubtful; see the notes after them.", "values": {"magnetic_order": "antiferromagnetic", "kind_of_order_is_decided_in_this_method": true, "net_moment_μB_per_formula_unit": 0.0, "site_moments_μB": {"Mn": [3.75, -3.75]}, "list_of_orders": [{"order": "the ground state's order (spins opposed in all of the Mn–Mn pairs at 4.57 Å, all at 5.31 Å and none at 6.61 Å)", "energy_meV_per_magnetic_atom": -36}, {"order": "spins opposed in none of the Mn–Mn pairs at 4.57 Å, all at 5.31 Å and all at 6.61 Å", "energy_meV_per_magnetic_atom": -34}, {"order": "spins opposed in all of the Mn–Mn pairs at 4.57 Å, all at 5.31 Å and all at 6.61 Å", "energy_meV_per_magnetic_atom": -22}, {"order": "spins opposed in all of the Mn–Mn pairs at 4.57 Å, none at 5.31 Å and none at 6.61 Å", "energy_meV_per_magnetic_atom": -21}, {"order": "parallel spins", "energy_meV_per_magnetic_atom": 0}]}, "structure": {"cell": {"a": 4.616, "b": 5.266, "c": 6.6, "alpha": 78.49, "beta": 83.64, "gamma": 89.84}, "sites": [["Mn", "1a", 0, 0, 0], ["Cu", "2i", 0.1081, 0.6669, 0.3338], ["Cu", "2i", 0.3906, 0.0815, 0.6682], ["Zn", "1c", 0, 0.5, 0], ["Zn", "2i", 0.1218, 0.1616, 0.3418], ["Zn", "2i", 0.3764, 0.5845, 0.6577], ["Zn", "2i", 0.4955, 0.751, 0.008]], "relaxed_in": "r²SCAN", "starting_structure": "a calculated one from the Alexandria database"}, "ground_state": {"method": "r²SCAN", "program": "dft", "energy_above_hull_meV_per_atom": 55}, "notes_on_the_results": {"notes": ["By their coarse meshes of k-points, the list's energies can be several meV off.", "Spins are opposed in all of the Mn–Mn pairs at 4.62 Å and in all at 5.27 Å. The spins form alternating (1 −1 0) layers, 3.5 Å apart.", "This is the lowest state found from eight collinear starts. The list's distances and energies, per Mn, are from rougher runs with fewer k-points, on the structure relaxed from parallel spins. With the two compared states relaxed and with the full k-points, this state lies 44 meV per Mn below parallel spins. The list leaves out further states, from −16.9 up.", "By our own fit to the orders' energies, the couplings compete. So a non-collinear order, which this search leaves out, may be lower."]}}